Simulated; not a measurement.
{"series": "the step X–Cl + H₂O → X–OH + HCl (X is the site's own atom), at the dangling bonds in a stack of SiO₂ on strained Si₀.₅Ge₀.₅(001)", "what_changes": "the site", "about": "These values are gathered from the members' own records, and the series may have further members that aren't given here. A pair of members is compared in the methods that have both. The methods disagree on it if two put it in opposite orders, each by more than any stated margin, and it's otherwise too close to tell if one is within that margin. Signs are counted likewise. A percentage is null where the mean size is within the margin. Agreement between methods doesn't show that they're right.", "quantities": [{"quantity": "the barrier from the start, in eV", "methods_and_checks": ["Plane-wave PAW DFT, with waves that fade out about a cutoff of 510 eV and end at 561, the one k-point (¼, ¼, ¼) and 0.01 eV of Gaussian smearing. A learned potential proposed each route, and r²SCAN and HSE06 each relaxed its ends and its elastic band, unless a member's note says otherwise. The other hybrids are single points on HSE06's path, and the other functionals on r²SCAN's. Each member has its own lowest route, so the partner atoms can differ, as well as what the series changes. A route has a start and an end. Each is this route's own local minimum, with the reactants or the products side by side, and their lowest form can lie well under it. A site alone was relaxed once from the clean stack's structure, with no search for lower forms. Against 10 measured activation energies of H₂'s reaction with dangling bonds and of the H's loss, with zero-point terms, HSE06 was 0.35 eV off on average (16% of their size). That missed our marks, but beat predicting no change between like cases. The others' mean misses were: HISS 0.36 eV (17%), r²SCAN 0.39 eV (18%). At the Si and Ge of a channel, its barriers counted from H₂ in the gas were on average 0.33 eV too low (21%), and its energies to free an H atom 0.48 eV too high (18%). Some of the measured barriers count from H₂ dissolved in the oxide, which could move that first error by 0.1 eV (6%) either way. Those are all in Si, SiGe, SiC or SiO₂, and no other material's, passivant's or step's energy was checked. On SiO₂ on strained Si₀.₅Ge₀.₅(001): The disorder of so small a cell leaves a built-in field of about 0.5 V/nm in the film, in HSE06, which shifts its levels with depth."], "members": [{"member": "a dangling bond on Si, backed by three O, at H113, 3.6 Å into the amorphous SiO₂ from interface 2, strained Si₀.₅Ge₀.₅(001) under SiO₂", "note": "In r²SCAN another route's start, with the reactants placed otherwise, lies 0.06 eV under this one's, so the barrier from there is that much higher.", "HSE06": 1.1, "HISS": 1.21, "r²SCAN": 1.14, "r²SCAN+rVV10": 1.13, "RPBE": 0.99}, {"member": "a dangling bond on Si, backed by two Si and one Ge (a centre of the Pb family), at H106, 0.9 Å into the Si₀.₅Ge₀.₅ from interface 1, strained Si₀.₅Ge₀.₅(001) under SiO₂", "HSE06": 0.65, "HISS": 0.71, "r²SCAN": 0.67, "r²SCAN+rVV10": 0.67, "RPBE": 0.62}], "agreement": {"margin": 0.05, "all methods": {"on_each_member's_sign": {"agree": 2, "disagree": 0}, "on_each_pair's_order": {"agree": 1, "disagree": 0}}, "HISS against HSE06": {"on_each_member's_sign": {"agree": 2, "disagree": 0}, "on_each_pair's_order": {"agree": 1, "disagree": 0}, "mean_difference": 0.085, "mean_absolute_difference_as_percent_of_the_mean_size": 9.7, "mean_absolute_difference_in_changes_between_members_as_percent_of_their_mean_size": 11.1}, "r²SCAN against HSE06": {"on_each_member's_sign": {"agree": 2, "disagree": 0}, "on_each_pair's_order": {"agree": 1, "disagree": 0}, "mean_difference": 0.03, "mean_absolute_difference_as_percent_of_the_mean_size": 3.4, "mean_absolute_difference_in_changes_between_members_as_percent_of_their_mean_size": 4.4}, "r²SCAN+rVV10 against HSE06": {"on_each_member's_sign": {"agree": 2, "disagree": 0}, "on_each_pair's_order": {"agree": 1, "disagree": 0}, "mean_difference": 0.025, "mean_absolute_difference_as_percent_of_the_mean_size": 2.9, "mean_absolute_difference_in_changes_between_members_as_percent_of_their_mean_size": 2.2}, "RPBE against HSE06": {"on_each_member's_sign": {"agree": 2, "disagree": 0}, "on_each_pair's_order": {"agree": 1, "disagree": 0}, "mean_difference": -0.07, "mean_absolute_difference_as_percent_of_the_mean_size": 8.0, "mean_absolute_difference_in_changes_between_members_as_percent_of_their_mean_size": 17.8}}}, {"quantity": "the reverse barrier, in eV", "methods_and_checks": ["Plane-wave PAW DFT, with waves that fade out about a cutoff of 510 eV and end at 561, the one k-point (¼, ¼, ¼) and 0.01 eV of Gaussian smearing. A learned potential proposed each route, and r²SCAN and HSE06 each relaxed its ends and its elastic band, unless a member's note says otherwise. The other hybrids are single points on HSE06's path, and the other functionals on r²SCAN's. Each member has its own lowest route, so the partner atoms can differ, as well as what the series changes. A route has a start and an end. Each is this route's own local minimum, with the reactants or the products side by side, and their lowest form can lie well under it. A site alone was relaxed once from the clean stack's structure, with no search for lower forms. Against 10 measured activation energies of H₂'s reaction with dangling bonds and of the H's loss, with zero-point terms, HSE06 was 0.35 eV off on average (16% of their size). That missed our marks, but beat predicting no change between like cases. The others' mean misses were: HISS 0.36 eV (17%), r²SCAN 0.39 eV (18%). At the Si and Ge of a channel, its barriers counted from H₂ in the gas were on average 0.33 eV too low (21%), and its energies to free an H atom 0.48 eV too high (18%). Some of the measured barriers count from H₂ dissolved in the oxide, which could move that first error by 0.1 eV (6%) either way. Those are all in Si, SiGe, SiC or SiO₂, and no other material's, passivant's or step's energy was checked. On SiO₂ on strained Si₀.₅Ge₀.₅(001): The disorder of so small a cell leaves a built-in field of about 0.5 V/nm in the film, in HSE06, which shifts its levels with depth."], "members": [{"member": "a dangling bond on Si, backed by three O, at H113, 3.6 Å into the amorphous SiO₂ from interface 2, strained Si₀.₅Ge₀.₅(001) under SiO₂", "note": "In r²SCAN another route's start, with the reactants placed otherwise, lies 0.06 eV under this one's, so the barrier from there is that much higher.", "HSE06": 1.34, "HISS": 1.46, "r²SCAN": 1.34, "r²SCAN+rVV10": 1.31, "RPBE": 1.25}, {"member": "a dangling bond on Si, backed by two Si and one Ge (a centre of the Pb family), at H106, 0.9 Å into the Si₀.₅Ge₀.₅ from interface 1, strained Si₀.₅Ge₀.₅(001) under SiO₂", "HSE06": 0.19, "HISS": 0.27, "r²SCAN": 0.21, "r²SCAN+rVV10": 0.19, "RPBE": 0.13}], "agreement": {"margin": 0.05, "all methods": {"on_each_member's_sign": {"agree": 2, "disagree": 0}, "on_each_pair's_order": {"agree": 1, "disagree": 0}}, "HISS against HSE06": {"on_each_member's_sign": {"agree": 2, "disagree": 0}, "on_each_pair's_order": {"agree": 1, "disagree": 0}, "mean_difference": 0.1, "mean_absolute_difference_as_percent_of_the_mean_size": 13.1, "mean_absolute_difference_in_changes_between_members_as_percent_of_their_mean_size": 3.5}, "r²SCAN against HSE06": {"on_each_member's_sign": {"agree": 2, "disagree": 0}, "on_each_pair's_order": {"agree": 1, "disagree": 0}, "mean_difference": 0.01, "mean_absolute_difference_as_percent_of_the_mean_size": 1.3, "mean_absolute_difference_in_changes_between_members_as_percent_of_their_mean_size": 1.7}, "r²SCAN+rVV10 against HSE06": {"on_each_member's_sign": {"agree": 2, "disagree": 0}, "on_each_pair's_order": {"agree": 1, "disagree": 0}, "mean_difference": -0.015, "mean_absolute_difference_as_percent_of_the_mean_size": 2.0, "mean_absolute_difference_in_changes_between_members_as_percent_of_their_mean_size": 2.6}, "RPBE against HSE06": {"on_each_member's_sign": {"agree": 2, "disagree": 0}, "on_each_pair's_order": {"agree": 1, "disagree": 0}, "mean_difference": -0.075, "mean_absolute_difference_as_percent_of_the_mean_size": 9.8, "mean_absolute_difference_in_changes_between_members_as_percent_of_their_mean_size": 2.6}}}, {"quantity": "the reaction energy, in eV", "methods_and_checks": ["Plane-wave PAW DFT, with waves that fade out about a cutoff of 510 eV and end at 561, the one k-point (¼, ¼, ¼) and 0.01 eV of Gaussian smearing. A learned potential proposed each route, and r²SCAN and HSE06 each relaxed its ends and its elastic band, unless a member's note says otherwise. The other hybrids are single points on HSE06's path, and the other functionals on r²SCAN's. Each member has its own lowest route, so the partner atoms can differ, as well as what the series changes. A route has a start and an end. Each is this route's own local minimum, with the reactants or the products side by side, and their lowest form can lie well under it. A site alone was relaxed once from the clean stack's structure, with no search for lower forms. Against 10 measured activation energies of H₂'s reaction with dangling bonds and of the H's loss, with zero-point terms, HSE06 was 0.35 eV off on average (16% of their size). That missed our marks, but beat predicting no change between like cases. The others' mean misses were: HISS 0.36 eV (17%), r²SCAN 0.39 eV (18%). At the Si and Ge of a channel, its barriers counted from H₂ in the gas were on average 0.33 eV too low (21%), and its energies to free an H atom 0.48 eV too high (18%). Some of the measured barriers count from H₂ dissolved in the oxide, which could move that first error by 0.1 eV (6%) either way. Those are all in Si, SiGe, SiC or SiO₂, and no other material's, passivant's or step's energy was checked. On SiO₂ on strained Si₀.₅Ge₀.₅(001): The disorder of so small a cell leaves a built-in field of about 0.5 V/nm in the film, in HSE06, which shifts its levels with depth."], "members": [{"member": "a dangling bond on Si, backed by three O, at H113, 3.6 Å into the amorphous SiO₂ from interface 2, strained Si₀.₅Ge₀.₅(001) under SiO₂", "note": "In r²SCAN another route's start, with the reactants placed otherwise, lies 0.06 eV under this one's, so the barrier from there is that much higher.", "HSE06": -0.24, "HISS": -0.25, "r²SCAN": -0.2, "r²SCAN+rVV10": -0.18, "RPBE": -0.26}, {"member": "a dangling bond on Si, backed by two Si and one Ge (a centre of the Pb family), at H106, 0.9 Å into the Si₀.₅Ge₀.₅ from interface 1, strained Si₀.₅Ge₀.₅(001) under SiO₂", "HSE06": 0.45, "HISS": 0.43, "r²SCAN": 0.46, "r²SCAN+rVV10": 0.48, "RPBE": 0.49}], "agreement": {"margin": 0.05, "all methods": {"on_each_member's_sign": {"agree": 2, "disagree": 0}, "on_each_pair's_order": {"agree": 1, "disagree": 0}}, "HISS against HSE06": {"on_each_member's_sign": {"agree": 2, "disagree": 0}, "on_each_pair's_order": {"agree": 1, "disagree": 0}, "mean_difference": -0.015, "mean_absolute_difference_as_percent_of_the_mean_size": 4.3, "mean_absolute_difference_in_changes_between_members_as_percent_of_their_mean_size": 1.4}, "r²SCAN against HSE06": {"on_each_member's_sign": {"agree": 2, "disagree": 0}, "on_each_pair's_order": {"agree": 1, "disagree": 0}, "mean_difference": 0.025, "mean_absolute_difference_as_percent_of_the_mean_size": 7.2, "mean_absolute_difference_in_changes_between_members_as_percent_of_their_mean_size": 4.3}, "r²SCAN+rVV10 against HSE06": {"on_each_member's_sign": {"agree": 2, "disagree": 0}, "on_each_pair's_order": {"agree": 1, "disagree": 0}, "mean_difference": 0.045, "mean_absolute_difference_as_percent_of_the_mean_size": 13.0, "mean_absolute_difference_in_changes_between_members_as_percent_of_their_mean_size": 4.3}, "RPBE against HSE06": {"on_each_member's_sign": {"agree": 2, "disagree": 0}, "on_each_pair's_order": {"agree": 1, "disagree": 0}, "mean_difference": 0.01, "mean_absolute_difference_as_percent_of_the_mean_size": 8.7, "mean_absolute_difference_in_changes_between_members_as_percent_of_their_mean_size": 8.7}}}, {"quantity": "the top's height over the separated reactants, with the site neutral, any molecule in the gas and any carrier at the band edge of Si₀.₅Ge₀.₅, in eV", "methods_and_checks": ["Plane-wave PAW DFT, with waves that fade out about a cutoff of 510 eV and end at 561, the one k-point (¼, ¼, ¼) and 0.01 eV of Gaussian smearing. A learned potential proposed each route, and r²SCAN and HSE06 each relaxed its ends and its elastic band, unless a member's note says otherwise. The other hybrids are single points on HSE06's path, and the other functionals on r²SCAN's. Each member has its own lowest route, so the partner atoms can differ, as well as what the series changes. A route has a start and an end. Each is this route's own local minimum, with the reactants or the products side by side, and their lowest form can lie well under it. A site alone was relaxed once from the clean stack's structure, with no search for lower forms. Against 10 measured activation energies of H₂'s reaction with dangling bonds and of the H's loss, with zero-point terms, HSE06 was 0.35 eV off on average (16% of their size). That missed our marks, but beat predicting no change between like cases. The others' mean misses were: HISS 0.36 eV (17%), r²SCAN 0.39 eV (18%). At the Si and Ge of a channel, its barriers counted from H₂ in the gas were on average 0.33 eV too low (21%), and its energies to free an H atom 0.48 eV too high (18%). Some of the measured barriers count from H₂ dissolved in the oxide, which could move that first error by 0.1 eV (6%) either way. Those are all in Si, SiGe, SiC or SiO₂, and no other material's, passivant's or step's energy was checked. On SiO₂ on strained Si₀.₅Ge₀.₅(001): The disorder of so small a cell leaves a built-in field of about 0.5 V/nm in the film, in HSE06, which shifts its levels with depth."], "members": [{"member": "a dangling bond on Si, backed by three O, at H113, 3.6 Å into the amorphous SiO₂ from interface 2, strained Si₀.₅Ge₀.₅(001) under SiO₂", "note": "In r²SCAN another route's start, with the reactants placed otherwise, lies 0.06 eV under this one's, so the barrier from there is that much higher.", "HSE06": 1.21, "HISS": 1.23, "r²SCAN": 1.0, "r²SCAN+rVV10": 0.79, "RPBE": 1.58}, {"member": "a dangling bond on Si, backed by two Si and one Ge (a centre of the Pb family), at H106, 0.9 Å into the Si₀.₅Ge₀.₅ from interface 1, strained Si₀.₅Ge₀.₅(001) under SiO₂", "HSE06": 0.99, "HISS": 0.99, "r²SCAN": 0.75, "r²SCAN+rVV10": 0.52, "RPBE": 1.46}], "agreement": {"margin": 0.05, "all methods": {"on_each_member's_sign": {"agree": 2, "disagree": 0}, "on_each_pair's_order": {"agree": 1, "disagree": 0}}, "HISS against HSE06": {"on_each_member's_sign": {"agree": 2, "disagree": 0}, "on_each_pair's_order": {"agree": 1, "disagree": 0}, "mean_difference": 0.01, "mean_absolute_difference_as_percent_of_the_mean_size": 0.9, "mean_absolute_difference_in_changes_between_members_as_percent_of_their_mean_size": 9.1}, "r²SCAN against HSE06": {"on_each_member's_sign": {"agree": 2, "disagree": 0}, "on_each_pair's_order": {"agree": 1, "disagree": 0}, "mean_difference": -0.225, "mean_absolute_difference_as_percent_of_the_mean_size": 20.5, "mean_absolute_difference_in_changes_between_members_as_percent_of_their_mean_size": 13.6}, "r²SCAN+rVV10 against HSE06": {"on_each_member's_sign": {"agree": 2, "disagree": 0}, "on_each_pair's_order": {"agree": 1, "disagree": 0}, "mean_difference": -0.445, "mean_absolute_difference_as_percent_of_the_mean_size": 40.5, "mean_absolute_difference_in_changes_between_members_as_percent_of_their_mean_size": 22.7}, "RPBE against HSE06": {"on_each_member's_sign": {"agree": 2, "disagree": 0}, "on_each_pair's_order": {"agree": 1, "disagree": 0}, "mean_difference": 0.42, "mean_absolute_difference_as_percent_of_the_mean_size": 38.2, "mean_absolute_difference_in_changes_between_members_as_percent_of_their_mean_size": 45.5}}}]}